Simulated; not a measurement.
{"material": "Pm-3m HoRh(111) on P6₃/mmc Ti₂AlC(0001)", "family": "joints between two conductors", "design": {"substrate": "Ti2AlC", "film": "HoRh", "fit": 1}, "method": "One abrupt interface between two stoichiometric slabs in vacuum, at 0 K, with the film strained to the substrate. Indices are on the axes of each space group's standard setting. Each crystal was relaxed beforehand in r²SCAN+rVV10 in VASP. The learned potential PET-MAD ranked its faces and endings, and with D3 chose the arrangement, and but for magnetic metals and some other magnets set the film's thinning and inner displacements and each slab's far face, which DFT holds as they are. r²SCAN+rVV10 in our DFT code (PAW, 480 eV, dipole correction) relaxed up to 6 Å on each side of the interface, and the same atoms of each slab alone, for up to three pairs of endings. The values are those of the pair with the highest work of separation less the cost of its two cuts, which is the potential's less what the bare slabs gain in DFT.", "check_against_measurements": {"summary": "The works were compared with published values for 30 pairs. The 6 pairs of solid elements, whose values rest on estimated surface energies, were 0.27 J/m² off (root mean square), but the 24 of a metal on a carbide, nitride or boride, mostly measured as liquid drops and then raised by 28% (the median by which the solid metals' calculated surface energies exceed their liquids' measured surface tensions), were 1.3 J/m² too high on average, and their differences hardly beat predicting none (1.15 against 1.26 J/m²). The work functions of 41 faces, nearly all of elements, were 0.31 eV off, and 0.11 eV too low on average. Works between other compounds, and the distance, are unchecked. About a fifth of the library was added after this comparison: most of its magnets, ordered alloys and semimetals, every crystal of over 24 atoms, and those with Pr, Nd or a noble gas.", "properties": {"work of separation": {"bar": "missed, with an error in a change of 1.18 J/m², against a bar of 0.45 and 1.44 for predicting no change", "least_change_taken_as_resolved": "1.45 J/m²"}, "contact potential": {"bar": "missed, with an error in a change of 0.41 eV, against a bar of 0.30 and 0.82 for predicting no change", "least_change_taken_as_resolved": "0.45 eV"}}}, "known_limit": "Where our DFT code holds a lanthanide's 4f shell in the core, it uses pslibrary's PAW files with an added f projector. That projector was set by agreement with VASP, so a repeat in VASP isn't wholly independent.", "warnings": ["The 4f electrons of Ho are held in the core, as for a trivalent atom, by pslibrary's PAW files with an added f projector that was set by agreement with VASP.", "Nothing tests how far the two crystals would react in time, or whether this interface could be grown. Other faces, endings or oxygen contents can give very different values."], "substrate": {"formula": "Ti2AlC", "space_group": "P6_3/mmc", "lattice_lengths_A": [3.052, 3.052, 13.682], "face": "(0001)", "cells_in_the_ending": 1, "outer_planes_before_relaxing": "Ti, C at 1.1 Å, Ti at 2.3 Å", "on_the_relaxed_bare_face": "each element's outermost atom lies at a depth of 0.0 Å for Ti, 1.1 Å for C and 4.6 Å for Al", "bare_work_function_eV": 4.82}, "film": {"formula": "HoRh", "space_group": "Pm-3m", "lattice_lengths_A": [3.374, 3.374, 3.374], "face": "(111)", "cells_in_the_ending": 1, "outer_planes_before_relaxing": "Rh, Ho at 1.0 Å, Rh at 1.9 Å, Ho at 2.9 Å", "on_the_relaxed_bare_face": "each element's outermost atom lies at a depth of 0.0 Å for Rh and 0.4 Å for Ho", "note": "The lattice lengths are the unstrained crystal's, and the bare levels the strained film's.", "bare_work_function_eV": 3.75}, "fit": "3 cells of HoRh(111) on 7 of Ti₂AlC(0001), with [11-2] along [5-4-10], in 56.5 Å² and 92 atoms; the film is strained by −2.3% and −2.3% in the plane and +2.8% along its normal", "values": {"work_of_separation_J_per_m2": 3.86, "shortest_distance_across_A": 2.45, "contact_potential_eV": -1.07}, "standard_errors": {}, "definitions": {"work_of_separation_J_per_m2": "The energy to part the interface into two relaxed slabs, with the film still strained.", "shortest_distance_across_A": "The shortest distance between an atom of the substrate and one of the film.", "contact_potential_eV": "The film's work function less the substrate's, on the bare faces that join."}, "search": ["the learned potential PET-MAD, with D3's dispersion, relaxed 64 placings of 4 pairs of endings, and has a work of separation of 4.09 J/m² for this one", "Ti₂AlC ends, before relaxing and in one cell of its face, in Ti, C at 1.1 Å, Ti at 2.3 Å", "HoRh ends, before relaxing and in one cell of its face, in Rh, Ho at 1.0 Å, Rh at 1.9 Å, Ho at 2.9 Å", "the potential has no spin, and was given Y in place of Ho"], "other_endings": ["in the same DFT with Ti₂AlC ending in Al, Ti at 2.3 Å, which ranks 0.57 J/m² behind: contact potential −0.53 eV and work of separation 3.32 J/m², with a bare work function of 4.28 eV for Ti₂AlC and Rh–Al nearest across (its joined cell's furthest atom, of Al, moved 0.74 Å)"], "bonding": "shortest distance across 2.45 Å (Rh–Ti, the film's atom first); contacts within 1.17 times their covalent radii and 0.7 Å of both atoms' shortest: Rh–Ti 12.4 per nm² at 2.45–3.17 Å, Ho–Ti 5.3 per nm² at 3.09–3.11 Å", "structure": {"cell_A": [[-1.526, 7.929, 0.0], [-6.104, -5.286, 0.0], [0.0, 0.0, 38.4]], "symbols": "Al Ti C Ti Al Ti C Ti Al Ti C Ti Al Ti C Ti Al Ti C Ti Al Ti C Ti Al Ti C Ti Al Ti C Ti Al Ti C Ti Al Ti C Ti Al Ti C Ti Al Ti C Ti Al Ti C Ti Al Ti C Ti Ho Rh Ho Rh Ho Rh Ho Rh Ho Rh Ho Rh Ho Rh Ho Rh Ho Rh Ho Rh Ho Rh Ho Rh Ho Rh Ho Rh Ho Rh Ho Rh Ho Rh Ho Rh", "substrate_atoms": 56, "positions_from_the_learned_potential_A": [[-4.57, -0.88, 7.01], [-3.05, -1.76, 9.24], [-4.58, -2.64, 10.41], [-4.58, -0.88, 11.55], [-3.05, -1.76, 13.8], [-4.58, -0.89, 16.02], [-4.57, -2.65, 17.14], [-3.1, -1.77, 18.32], [-6.1, 1.76, 7.01], [-4.58, 0.88, 9.24], [-6.1, -0.0, 10.41], [-6.1, 1.76, 11.55], [-4.58, 0.88, 13.8], [-6.08, 1.77, 16.05], [-6.1, -0.01, 17.14], [-4.55, 0.84, 18.32], [-3.05, 1.76, 7.01], [-1.52, 0.88, 9.24], [-3.05, -0.0, 10.41], [-3.05, 1.76, 11.55], [-1.53, 0.88, 13.8], [-3.04, 1.79, 16.07], [-3.05, -0.0, 17.14], [-1.54, 0.84, 18.32], [-4.57, 4.4, 7.01], [-3.05, 3.52, 9.24], [-4.58, 2.64, 10.41], [-4.58, 4.4, 11.55], [-3.05, 3.52, 13.8], [-4.55, 4.38, 16.08], [-4.56, 2.64, 17.26], [-3.05, 3.52, 18.53], [-6.1, -3.53, 7.01], [-6.1, 3.52, 9.24], [-7.63, 2.64, 10.41], [-6.1, -3.52, 11.55], [-6.1, 3.52, 13.8], [-6.12, -3.52, 16.05], [-7.63, 2.64, 17.16], [-6.13, 3.55, 18.33], [-1.52, 4.4, 7.01], [-6.1, -1.76, 9.24], [-1.52, 2.64, 10.41], [-1.52, 4.4, 11.55], [-6.1, -1.76, 13.8], [-1.55, 4.39, 16.07], [-1.54, 2.65, 17.26], [-6.08, -1.73, 18.32], [-1.52, -0.88, 7.01], [-1.52, 6.17, 9.24], [-3.05, 5.29, 10.41], [-1.52, -0.88, 11.55], [-1.53, 6.17, 13.8], [-1.53, -0.91, 16.05], [-3.06, 5.26, 17.26], [-1.48, 6.17, 18.33], [-0.0, 0.0, 31.39], [-5.09, 1.76, 30.27], [-1.02, 5.28, 29.35], [-1.53, 7.93, 28.38], [-5.09, 1.76, 27.32], [-1.02, 5.29, 26.32], [-1.53, 7.93, 25.33], [-5.13, 1.79, 24.27], [-7.06, -0.12, 23.26], [-0.0, -0.0, 22.57], [-5.36, 1.94, 21.14], [-6.96, -0.38, 20.37], [-3.05, 3.53, 31.39], [-0.51, 2.64, 30.27], [-2.54, 0.88, 29.35], [-3.05, 3.52, 28.38], [-0.51, 2.64, 27.32], [-2.55, 0.88, 26.32], [-3.05, 3.53, 25.27], [-0.52, 2.59, 24.27], [-2.68, 0.9, 23.26], [-3.05, 3.53, 22.11], [-0.52, 2.32, 21.14], [-2.95, 0.94, 20.36], [-4.58, -0.88, 31.39], [-3.56, 6.17, 30.27], [-5.6, 4.4, 29.35], [-4.58, -0.88, 28.38], [-3.56, 6.17, 27.32], [-4.07, -3.53, 26.32], [-4.57, -0.88, 25.28], [-3.52, 6.18, 24.26], [-3.99, -3.42, 23.26], [-4.58, -0.88, 22.08], [-3.27, 6.31, 21.14], [-3.82, -3.2, 20.36]], "relaxed_positions_A": [[-4.57, -0.88, 7.01], [-3.05, -1.76, 9.24], [-4.58, -2.64, 10.41], [-4.58, -0.88, 11.55], [-3.05, -1.76, 13.8], [-4.57, -0.88, 16.04], [-4.57, -2.65, 17.17], [-3.08, -1.77, 18.35], [-6.1, 1.76, 7.01], [-4.58, 0.88, 9.24], [-6.1, -0.0, 10.41], [-6.1, 1.76, 11.55], [-4.58, 0.88, 13.8], [-6.08, 1.77, 16.07], [-6.1, -0.01, 17.18], [-4.54, 0.85, 18.36], [-3.05, 1.76, 7.01], [-1.52, 0.88, 9.24], [-3.05, -0.0, 10.41], [-3.05, 1.76, 11.55], [-1.53, 0.88, 13.8], [-3.04, 1.78, 16.08], [-3.05, 0.0, 17.17], [-1.54, 0.85, 18.36], [-4.57, 4.4, 7.01], [-3.05, 3.52, 9.24], [-4.58, 2.64, 10.41], [-4.58, 4.4, 11.55], [-3.05, 3.52, 13.8], [-4.55, 4.38, 16.08], [-4.55, 2.64, 17.28], [-3.04, 3.52, 18.55], [-6.1, -3.53, 7.01], [-6.1, 3.52, 9.24], [-7.63, 2.64, 10.41], [-6.1, -3.52, 11.55], [-6.1, 3.52, 13.8], [-6.12, -3.52, 16.06], [-7.62, 2.64, 17.21], [-6.12, 3.57, 18.36], [-1.52, 4.4, 7.01], [-6.1, -1.76, 9.24], [-1.52, 2.64, 10.41], [-1.52, 4.4, 11.55], [-6.1, -1.76, 13.8], [-1.54, 4.39, 16.09], [-1.53, 2.65, 17.28], [-6.09, -1.74, 18.36], [-1.52, -0.88, 7.01], [-1.52, 6.17, 9.24], [-3.05, 5.29, 10.41], [-1.52, -0.88, 11.55], [-1.53, 6.17, 13.8], [-1.51, -0.9, 16.07], [-3.05, 5.26, 17.27], [-1.48, 6.16, 18.36], [0.02, -0.0, 31.31], [-5.06, 1.76, 30.2], [-0.99, 5.28, 29.27], [-1.5, 7.92, 28.3], [-5.06, 1.76, 27.24], [-0.99, 5.28, 26.24], [-1.51, 7.93, 25.27], [-5.1, 1.79, 24.24], [-7.06, -0.09, 23.27], [-0.0, 0.01, 22.52], [-5.3, 1.93, 21.17], [-7.02, -0.33, 20.43], [-3.03, 3.52, 31.31], [-0.49, 2.64, 30.2], [-2.52, 0.88, 29.27], [-3.03, 3.52, 28.3], [-0.48, 2.64, 27.24], [-2.52, 0.88, 26.24], [-3.04, 3.52, 25.23], [-0.51, 2.61, 24.24], [-2.65, 0.88, 23.26], [-3.06, 3.54, 22.21], [-0.54, 2.39, 21.17], [-2.89, 0.97, 20.42], [-4.56, -0.88, 31.31], [-3.54, 6.16, 30.2], [-5.57, 4.4, 29.27], [-4.55, -0.89, 28.3], [-3.54, 6.16, 27.24], [-4.05, -3.53, 26.24], [-4.56, -0.88, 25.25], [-3.52, 6.18, 24.25], [-4.01, -3.42, 23.27], [-4.59, -0.87, 22.14], [-3.31, 6.29, 21.16], [-3.85, -3.24, 20.42]], "largest_force_eV_per_A": 0.018}, "run_times": ["structure search with the learned potential PET-MAD and D3 (92 atoms): 162 s on 16 vCPUs (Intel Xeon).", "r²SCAN+rVV10 relaxation of a slab in our DFT code, 5 runs (36 to 92 atoms): 35 to 179 s each on 16 vCPUs (Intel Xeon).", "r²SCAN+rVV10 single point of a slab in our DFT code, 5 runs (36 to 92 atoms): 72 to 769 s each on 16 vCPUs (AMD EPYC, Intel Xeon)."]}